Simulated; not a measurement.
{"series": "AlN with 4 X on cation sites, in a cell of 48 formula units, with the dopants in quasi-random arrangement 4, stress-free", "what_changes": "the element X", "about": "These values are gathered from the members' own records, and the series may have further members that aren't given here. A pair of members is compared in the methods that have both. The methods disagree on it if two put it in opposite orders, each by more than any stated margin, and it's otherwise too close to tell if one is within that margin. Signs are counted likewise. A percentage is null where the mean size is within the margin. Agreement between methods doesn't show that they're right.", "quantities": [{"quantity": "the rock salt phase's energy over the wurtzite phase's, in meV per formula unit", "methods_and_checks": ["DFT, from structures that the learned potential PET-MAD proposed. Each semilocal functional has its own relaxations, and any other method is a single point on those of r²SCAN+rVV10. Rock salt's cations are always quasi-random. The nearest checks against measurements follow, for r²SCAN+rVV10. The dopant's share past which rock salt is lower than wurtzite, against where it first appears in films: 33% off on 4 values (mark 25%). This missed our marks. It's 49% against 35 to 40% in AlScN, 37% against 58% in ZnMgO, and 19% against 30% in AlCrN."], "members": [{"member": "B", "r²SCAN+rVV10": 365.8, "r²SCAN": 399.2, "PBEsol": 287.0, "LDA": 279.6, "HSE06": 358.9}, {"member": "Y", "r²SCAN+rVV10": 335.2, "r²SCAN": 376.7, "PBEsol": 236.0, "LDA": 226.4, "HSE06": 326.8}, {"member": "La", "r²SCAN+rVV10": 451.2, "r²SCAN": 484.0, "PBEsol": 348.0, "LDA": 344.6, "HSE06": 445.9}, {"member": "In", "r²SCAN+rVV10": 394.9, "r²SCAN": 437.7, "PBEsol": 308.1, "LDA": 299.6, "HSE06": 393.8}], "agreement": {"margin": 2.0, "all methods": {"on_each_member's_sign": {"agree": 4, "disagree": 0}, "on_each_pair's_order": {"agree": 6, "disagree": 0}}, "r²SCAN against r²SCAN+rVV10": {"on_each_member's_sign": {"agree": 4, "disagree": 0}, "on_each_pair's_order": {"agree": 6, "disagree": 0}, "mean_difference": 37.6, "mean_absolute_difference_as_percent_of_the_mean_size": 9.7, "mean_absolute_difference_in_changes_between_members_as_percent_of_their_mean_size": 10.1}, "PBEsol against r²SCAN+rVV10": {"on_each_member's_sign": {"agree": 4, "disagree": 0}, "on_each_pair's_order": {"agree": 6, "disagree": 0}, "mean_difference": -92.0, "mean_absolute_difference_as_percent_of_the_mean_size": 23.8, "mean_absolute_difference_in_changes_between_members_as_percent_of_their_mean_size": 22.7}, "LDA against r²SCAN+rVV10": {"on_each_member's_sign": {"agree": 4, "disagree": 0}, "on_each_pair's_order": {"agree": 6, "disagree": 0}, "mean_difference": -99.2, "mean_absolute_difference_as_percent_of_the_mean_size": 25.7, "mean_absolute_difference_in_changes_between_members_as_percent_of_their_mean_size": 21.0}, "HSE06 against r²SCAN+rVV10": {"on_each_member's_sign": {"agree": 4, "disagree": 0}, "on_each_pair's_order": {"agree": 6, "disagree": 0}, "mean_difference": -5.42, "mean_absolute_difference_as_percent_of_the_mean_size": 1.4, "mean_absolute_difference_in_changes_between_members_as_percent_of_their_mean_size": 6.2}}}, {"quantity": "the wurtzite phase's gap, in eV", "methods_and_checks": ["DFT, from structures that the learned potential PET-MAD proposed. Each semilocal functional has its own relaxations, and any other method is a single point on those of r²SCAN+rVV10. The gap counts a defect's level. The nearest checks against measurements follow. The HSE06 gap, against AlScN, AlBN, AlYN and ZnMgO films: 12% off on 13 values (mark 10%); the changes are 39% off; 7 of 8 go the right way. This missed our marks."], "members": [{"member": "B", "r²SCAN+rVV10": 4.95, "r²SCAN": 4.96, "PBEsol": 4.18, "LDA": 4.47, "HSE06": 5.7}, {"member": "Y", "r²SCAN+rVV10": 4.33, "r²SCAN": 4.35, "PBEsol": 3.65, "LDA": 3.88, "HSE06": 5.11}, {"member": "La", "r²SCAN+rVV10": 3.36, "r²SCAN": 3.38, "PBEsol": 2.75, "LDA": 2.89, "HSE06": 4.2}, {"member": "In", "r²SCAN+rVV10": 4.02, "r²SCAN": 4.03, "PBEsol": 3.37, "LDA": 3.61, "HSE06": 4.8}], "agreement": {"margin": 0.03, "all methods": {"on_each_member's_sign": {"agree": 4, "disagree": 0}, "on_each_pair's_order": {"agree": 6, "disagree": 0}}, "r²SCAN against r²SCAN+rVV10": {"on_each_member's_sign": {"agree": 4, "disagree": 0}, "on_each_pair's_order": {"agree": 6, "disagree": 0}, "mean_difference": 0.015, "mean_absolute_difference_as_percent_of_the_mean_size": 0.4, "mean_absolute_difference_in_changes_between_members_as_percent_of_their_mean_size": 0.8}, "PBEsol against r²SCAN+rVV10": {"on_each_member's_sign": {"agree": 4, "disagree": 0}, "on_each_pair's_order": {"agree": 6, "disagree": 0}, "mean_difference": -0.677, "mean_absolute_difference_as_percent_of_the_mean_size": 16.3, "mean_absolute_difference_in_changes_between_members_as_percent_of_their_mean_size": 10.0}, "LDA against r²SCAN+rVV10": {"on_each_member's_sign": {"agree": 4, "disagree": 0}, "on_each_pair's_order": {"agree": 6, "disagree": 0}, "mean_difference": -0.453, "mean_absolute_difference_as_percent_of_the_mean_size": 10.9, "mean_absolute_difference_in_changes_between_members_as_percent_of_their_mean_size": 4.5}, "HSE06 against r²SCAN+rVV10": {"on_each_member's_sign": {"agree": 4, "disagree": 0}, "on_each_pair's_order": {"agree": 6, "disagree": 0}, "mean_difference": 0.788, "mean_absolute_difference_as_percent_of_the_mean_size": 18.9, "mean_absolute_difference_in_changes_between_members_as_percent_of_their_mean_size": 5.3}}}, {"quantity": "the barrier to uniform reversal by the layered hexagonal structure, in meV per formula unit", "methods_and_checks": ["DFT, from structures that the learned potential PET-MAD proposed. Each semilocal functional has its own relaxations, and any other method is a single point on those of r²SCAN+rVV10. A barrier is its top over the starting state, so it leaves out the larger climb from any lower structure on the way. Barriers have no measured values. The nearest checks against measurements follow, for r²SCAN+rVV10. The steepest slope of a uniform reversal's energy against its polarisation, in stress-free cells, against alloy films' coercive fields: 4.0 times as large on 9 values (mark 50%). This missed our marks. In clamped AlScN it's 6 times. Films switch by nuclei and moving walls. That slope's relative changes, against those of coercive fields: the changes are 39% off; 12 of 14 go the right way. This met our marks."], "members": [{"member": "B", "r²SCAN+rVV10": 278.7, "r²SCAN": 285.7, "PBEsol": 250.5, "LDA": 252.6, "HSE06": 278.8}, {"member": "Y", "r²SCAN+rVV10": 218.7, "r²SCAN": 228.2, "PBEsol": 181.2, "LDA": 180.7, "HSE06": 214.1}, {"member": "La", "r²SCAN+rVV10": 282.1, "r²SCAN": 290.1, "PBEsol": 234.0, "LDA": 236.4, "HSE06": 275.9}, {"member": "In", "r²SCAN+rVV10": 267.8, "r²SCAN": 277.6, "PBEsol": 234.9, "LDA": 237.0, "HSE06": 267.1}], "agreement": {"margin": 2.0, "all methods": {"on_each_member's_sign": {"agree": 4, "disagree": 0}, "on_each_pair's_order": {"agree": 4, "disagree": 1, "too_close_to_tell": 1}}, "r²SCAN against r²SCAN+rVV10": {"on_each_member's_sign": {"agree": 4, "disagree": 0}, "on_each_pair's_order": {"agree": 6, "disagree": 0}, "mean_difference": 8.58, "mean_absolute_difference_as_percent_of_the_mean_size": 3.3, "mean_absolute_difference_in_changes_between_members_as_percent_of_their_mean_size": 4.9}, "PBEsol against r²SCAN+rVV10": {"on_each_member's_sign": {"agree": 4, "disagree": 0}, "on_each_pair's_order": {"agree": 4, "disagree": 1, "too_close_to_tell": 1}, "mean_difference": -36.7, "mean_absolute_difference_as_percent_of_the_mean_size": 14.0, "mean_absolute_difference_in_changes_between_members_as_percent_of_their_mean_size": 32.0}, "LDA against r²SCAN+rVV10": {"on_each_member's_sign": {"agree": 4, "disagree": 0}, "on_each_pair's_order": {"agree": 4, "disagree": 1, "too_close_to_tell": 1}, "mean_difference": -35.2, "mean_absolute_difference_as_percent_of_the_mean_size": 13.4, "mean_absolute_difference_in_changes_between_members_as_percent_of_their_mean_size": 32.8}, "HSE06 against r²SCAN+rVV10": {"on_each_member's_sign": {"agree": 4, "disagree": 0}, "on_each_pair's_order": {"agree": 5, "disagree": 1}, "mean_difference": -2.85, "mean_absolute_difference_as_percent_of_the_mean_size": 1.1, "mean_absolute_difference_in_changes_between_members_as_percent_of_their_mean_size": 11.3}}}, {"quantity": "the barrier on the lowest free path found, in meV per formula unit", "methods_and_checks": ["DFT, from structures that the learned potential PET-MAD proposed. Each semilocal functional has its own relaxations, and any other method is a single point on those of r²SCAN+rVV10. A barrier is its top over the starting state, so it leaves out the larger climb from any lower structure on the way. On a free path the rows of atoms needn't reverse in step, so its barrier depends on the cell's size. The main method is r²SCAN+rVV10. The other methods have only the saddle that is highest in the main one. Barriers have no measured values. The nearest checks against measurements follow, for r²SCAN+rVV10. The steepest slope of a uniform reversal's energy against its polarisation, in stress-free cells, against alloy films' coercive fields: 4.0 times as large on 9 values (mark 50%). This missed our marks. In clamped AlScN it's 6 times. Films switch by nuclei and moving walls. That slope's relative changes, against those of coercive fields: the changes are 39% off; 12 of 14 go the right way. This met our marks."], "members": [{"member": "B", "r²SCAN+rVV10": 82.1, "r²SCAN": 78.7, "PBEsol": 79.7, "LDA": 83.1, "HSE06": 79.0}, {"member": "Y", "r²SCAN+rVV10": 67.3, "r²SCAN": 64.3, "PBEsol": 66.3, "LDA": 69.0, "HSE06": 64.1}, {"member": "La", "r²SCAN+rVV10": 56.4, "r²SCAN": 53.6, "PBEsol": 55.3, "LDA": 57.3, "HSE06": 53.5}, {"member": "In", "r²SCAN+rVV10": 90.5, "r²SCAN": 86.8, "PBEsol": 88.4, "LDA": 92.2, "HSE06": 87.2}], "agreement": {"margin": 2.0, "all methods": {"on_each_member's_sign": {"agree": 4, "disagree": 0}, "on_each_pair's_order": {"agree": 6, "disagree": 0}}, "r²SCAN against r²SCAN+rVV10": {"on_each_member's_sign": {"agree": 4, "disagree": 0}, "on_each_pair's_order": {"agree": 6, "disagree": 0}, "mean_difference": -3.22, "mean_absolute_difference_as_percent_of_the_mean_size": 4.4, "mean_absolute_difference_in_changes_between_members_as_percent_of_their_mean_size": 2.6}, "PBEsol against r²SCAN+rVV10": {"on_each_member's_sign": {"agree": 4, "disagree": 0}, "on_each_pair's_order": {"agree": 6, "disagree": 0}, "mean_difference": -1.65, "mean_absolute_difference_as_percent_of_the_mean_size": 2.2, "mean_absolute_difference_in_changes_between_members_as_percent_of_their_mean_size": 4.4}, "LDA against r²SCAN+rVV10": {"on_each_member's_sign": {"agree": 4, "disagree": 0}, "on_each_pair's_order": {"agree": 6, "disagree": 0}, "mean_difference": 1.33, "mean_absolute_difference_as_percent_of_the_mean_size": 1.8, "mean_absolute_difference_in_changes_between_members_as_percent_of_their_mean_size": 2.6}, "HSE06 against r²SCAN+rVV10": {"on_each_member's_sign": {"agree": 4, "disagree": 0}, "on_each_pair's_order": {"agree": 6, "disagree": 0}, "mean_difference": -3.12, "mean_absolute_difference_as_percent_of_the_mean_size": 4.2, "mean_absolute_difference_in_changes_between_members_as_percent_of_their_mean_size": 1.1}}}, {"quantity": "the polarisation that reverses by the layered hexagonal structure, in μC/cm²", "methods_and_checks": ["DFT, from structures that the learned potential PET-MAD proposed. Each semilocal functional has its own relaxations, and any other method is a single point on those of r²SCAN+rVV10. The nearest checks against measurements follow, for r²SCAN+rVV10. The polarisation, against the remanent one of AlScN, AlBN, AlYN, AlGdN, GaScN and ZnMgO films: 7% off on 15 values (mark 10%); the changes are 37% off; 6 of 6 go the right way. This met our marks."], "members": [{"member": "B", "r²SCAN+rVV10": 139.2, "r²SCAN": 138.9, "PBEsol": 138.0, "LDA": 140.3}, {"member": "Y", "r²SCAN+rVV10": 127.6, "r²SCAN": 127.4, "PBEsol": 126.5, "LDA": 128.4}, {"member": "La", "r²SCAN+rVV10": 127.7, "r²SCAN": 127.4, "PBEsol": 126.5, "LDA": 128.5}, {"member": "In", "r²SCAN+rVV10": 132.7, "r²SCAN": 132.4, "PBEsol": 131.8, "LDA": 134.1}], "agreement": {"margin": 0.3, "all methods": {"on_each_member's_sign": {"agree": 4, "disagree": 0}, "on_each_pair's_order": {"agree": 5, "disagree": 0, "too_close_to_tell": 1}}, "r²SCAN against r²SCAN+rVV10": {"on_each_member's_sign": {"agree": 4, "disagree": 0}, "on_each_pair's_order": {"agree": 5, "disagree": 0, "too_close_to_tell": 1}, "mean_difference": -0.275, "mean_absolute_difference_as_percent_of_the_mean_size": 0.2, "mean_absolute_difference_in_changes_between_members_as_percent_of_their_mean_size": 0.8}, "PBEsol against r²SCAN+rVV10": {"on_each_member's_sign": {"agree": 4, "disagree": 0}, "on_each_pair's_order": {"agree": 5, "disagree": 0, "too_close_to_tell": 1}, "mean_difference": -1.1, "mean_absolute_difference_as_percent_of_the_mean_size": 0.8, "mean_absolute_difference_in_changes_between_members_as_percent_of_their_mean_size": 2.5}, "LDA against r²SCAN+rVV10": {"on_each_member's_sign": {"agree": 4, "disagree": 0}, "on_each_pair's_order": {"agree": 5, "disagree": 0, "too_close_to_tell": 1}, "mean_difference": 1.03, "mean_absolute_difference_as_percent_of_the_mean_size": 0.8, "mean_absolute_difference_in_changes_between_members_as_percent_of_their_mean_size": 5.3}}}]}